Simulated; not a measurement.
{"formula": "Zr4Ni3Pt", "space_group": "Pmm2", "property": "optical response and colour of a metal", "method": {"name": "r²SCAN", "program": "dft", "known_error": "In our tests on 21 metals, its reflectance near 633 nm missed the measured one by 4 percentage points in the median, but by 19 to 28 in copper, TiN and AuAl₂, and in an earlier test by 38 in VN."}, "notes": ["The spectrum is that of independent particles, without local fields or spin–orbit coupling. The free electrons' damping isn't calculated, but taken as 0.1 eV. The transitions between bands are smeared by 0.1 eV, and their lifetimes, which would smooth peaks and dips, are left out.", "A reflectance is a flat surface's at normal incidence, and the colour is that of its mirror reflection in daylight. They and ε are means over polarisations. The film is free-standing and has that mean ε, and the sunlight is AM1.5G. The sphere is far smaller than the wavelength, and a value for a range is a mean over photon energy.", "The lowest plasmon is taken as the first energy at which ε₁ rises through zero with an ε₂ under 2, or under 5 if that zero is sharp. The strongest peak of energy loss can lie far higher. Over 8 eV ε₁ often grazes zero, so the plasmon can be many eV wide, and another zero could have counted. Its energy hasn't been tested against measurement."], "structure": {"cell": {"a": 3.327, "b": 4.12, "c": 10.085}, "sites": [["Zr", "1a", 0, 0, 0], ["Zr", "1b", 0, 0.5, 0.2903], ["Zr", "1c", 0.5, 0, 0.5061], ["Zr", "1d", 0.5, 0.5, 0.7751], ["Ni", "1a", 0, 0, 0.7252], ["Ni", "1b", 0, 0.5, 0.5619], ["Ni", "1c", 0.5, 0, 0.2377], ["Pt", "1d", 0.5, 0.5, 0.0601]], "relaxed_in": "r²SCAN", "starting_structure": "a calculated one from the Alexandria database"}, "values": {"unscreened_plasma_energy_of_free_electrons_eV": 3.5, "least_unscreened_plasma_energy_over_polarisations_eV": 3.12, "polarisation_of_plasmon_and_onset": "along a", "lowest_plasmon_eV": 14.74, "interband_onset_eV": null, "reflectance_percent": {"450 nm": 50, "550 nm": 53, "633 nm": 54, "650 nm": 55}, "permittivity_at_633_nm": {"ε1": 0.25, "ε2": 20}, "interband_ε2": {"0.5 eV": 68, "0.75 eV": 58, "1 eV": 43, "1.25 eV": 33, "1.5 eV": 26, "2 eV": 20, "3 eV": 16, "5 eV": 10}, "colour_CIELAB": {"L*": 78, "a*": 0, "b*": 2, "C*": 2}, "sunlight_absorbed_by_an_opaque_piece_percent": 41, "daylight_through_a_10_nm_film_percent": 23, "width_of_hyperbolic_range_eV": 0.0, "absorption_of_a_small_sphere_in_water_um2_per_um3": {"400 to 700 nm": 14, "700 to 1350 nm": 5.0}, "mean_interband_ε2_from_800_to_2500_nm": 44}, "ground_state": {"method": "r²SCAN", "program": "dft", "energy_above_hull_meV_per_atom": 14, "magnetic_order": "none"}, "notes_on_the_results": {"notes": ["The free electrons' plasma energy is 3.50 eV (4.1 along a, 3.2 along b and 3.1 along c). The plasmon is given for light polarised along a, where the crystal conducts best. With the transitions between bands, the lowest plasmon lies at 14.74 eV, where that polarisation's ε₁ rises through zero and ε₂, with the free electrons' part, is 0.99.", "For light polarised along a, the ε₂ of the transitions between bands is already over 1 at 0.3 eV, the lowest energy that is looked at, so no onset is given. A clear window, in which it stays under 1 just above the plasmon, is looked for only where the plasmon lies under 5 eV.", "At 633 nm, by axis, ε is −6.7 + 21i along a, 4.4 + 22i along b and 3.0 + 18i along c. Depending on the polarisation, it reflects 61% along a, 52% along b and 50% along c, a contrast of 12 points by the unrounded values.", "The absorption of a small sphere of it in water has no strong, clear peak between 0.5 and 5 eV, but rises to 50 μm² per μm³ by 5 eV. The sphere's plasmon needs ε₁ near −3.5 and a small ε₂.", "From 1.41 eV to 3.56 eV, ε₁ is negative for one polarisation and positive for another, and that is the widest of several such stretches. But to count as hyperbolic it has to be larger in size than ε₂ in both, and no such range is 0.05 eV wide. Within that stretch it comes nearest at 1.83 eV, where ε is −7.9 + 25i along a, 5.3 + 21i along b and 2.2 + 18i along c."]}, "run_times": {"this_property": ["r²SCAN single point with independent-particle optics (8 atoms, 432 k-points, 216-point k-mesh for the optics, 144 bands, k·p interpolation between the k-points): 2.0 min on 4 vCPUs (AMD EPYC)."]}}